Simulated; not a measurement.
{"formula": "Zr5Mn", "space_group": "Cmmm", "property": "magnetic ground state among collinear orders", "method": {"name": "r²SCAN", "program": "dft", "known_error": "On metals of V to Ni other than oxides and halides in our tests, it told rightly whether a magnet has a net moment or is an antiferromagnet in 82 of 96, made strong magnets' net moments 14% too large on average, and gave moments to 13 of 22 that have no magnetic order. Its competing phases and elements may have used any of our builds. Put on one zero, their energies agreed within 0.13 meV per atom in nine of ten, but about one magnetic run in fifty ended in another state."}, "values": {"magnetic_order": "none", "kind_of_order_is_decided_in_this_method": true, "net_moment_μB_per_formula_unit": 0.0}, "structure": {"cell": {"a": 4.963, "b": 15.427, "c": 3.3}, "sites": [["Zr", "2a", 0, 0, 0], ["Zr", "4i", 0, 0.3696, 0], ["Zr", "4j", 0, 0.1839, 0.5], ["Mn", "2c", 0.5, 0, 0.5]], "relaxed_in": "r²SCAN", "starting_structure": "a calculated one from the Alexandria database"}, "ground_state": {"method": "r²SCAN", "program": "dft", "energy_above_hull_meV_per_atom": 114}, "notes_on_the_results": {"notes": ["This is the lowest state found from 12 collinear starts. With the two compared states relaxed and with the full k-points, this state lies 39 meV per Mn below parallel spins."]}}